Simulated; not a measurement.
{"material": "amorphous Ge₁₆Sb₁₀As₆S₆₈", "family": "infrared chalcogenide glasses", "design": {"base": "S", "second": "Sb", "second_percent": 10, "third": "As", "third_percent": 6, "fourth": "Ge", "fourth_percent": 16}, "nominal_atomic_percent": {"As": 6.0, "Ge": 16.0, "S": 68.0, "Sb": 10.0}, "method": "One cell of this glass, which learned potentials quenched from the melt and DFT then relaxed. One cell's values scatter about the glass's. The melts were cooled under a load, which was chosen to bring six trial glasses near their measured densities. So fast a quench leaves more disorder than a real glass has, and the composition may really crystallise or unmix. VASP then calculated the cells in r²SCAN+rVV10 at one k-point, without spin. A learned potential proposes how the ions follow a strain or a field, and directions in which it slides are pinned. That can leave one cell's modulus a fifth too high. The moduli are Voigt's averages, an upper bound. Neighbours are counted within 0.4 Å of the sum of their covalent radii but not across four-membered rings, and their means are over the atoms. The mean bond length averages each kind of bond's median. The formation energy is from the elements' crystals and molecules, with no correction. The electrons' responses are plain r²SCAN's. The spectrum is of independent electrons on a finer mesh, with the empty bands raised by HSE06's shift. Tauc's line is fitted where α is 100,000 to 400,000 per cm. The index is at 1550 nm, from that spectrum alone. The index leaves out the defects' absorption, below the Tauc gap or under 0.25 eV in r²SCAN. A nearly gapless cell's index can be a fifth from the others'.", "check_against_measurements": {"summary": "Against measurements on chalcogenide films and glasses, this method's mean error, and its root-mean-square error in a change, were: density 3% low and 4% (32 cases, and 1 with no value); Young's modulus 14% low and 20% (32 cases); index 7% high and 11% (18 cases); dielectric constant κ 4% high and 24% (8 cases, and 2 with no value); Tauc gap 22% low and 29% (27 cases). Over amorphous materials of all sorts, they were 1% high and 2% for 50 bond lengths, and 1% high and 13% for 53 coordination numbers. Between like materials the Tauc gap did no better than predicting no change. There were too few cases to judge dielectric constant κ. No formation energy or thermal conductivity was compared.", "properties": {"density": {"bar": "met", "least_change_taken_as_resolved": "10%"}, "Young's modulus": {"bar": "missed, with an error in a change of 20%, against a bar of 13% and 44% for predicting no change", "least_change_taken_as_resolved": "22%"}, "refractive index": {"bar": "missed, with an error in a change of 11%, against a bar of 3.5% and 22% for predicting no change", "least_change_taken_as_resolved": "13%"}, "mean bond length": {"bar": "missed, with an error in a change of 2.7% among films, against a bar of 2% and 22% for predicting no change", "least_change_taken_as_resolved": "4%"}, "mean coordination number": {"bar": "missed, with an error in a change of 13% (15% among films), against a bar of 10% and 69% for predicting no change", "least_change_taken_as_resolved": "17%"}}, "failed": {"Tauc gap, between like materials": "an error in a change of 29%, against a bar of 9% and 24% for predicting no change"}}, "atoms_in_the_cell": {"As": 6, "Ge": 16, "S": 68, "Sb": 10}, "density_g_per_cm3": 2.932, "youngs_modulus_gpa": 12.586, "mean_coordination": 2.48, "mean_bond_length_angstrom": 2.281, "formation_energy_ev_per_atom": -0.18, "static_dielectric_constant": 7.679, "refractive_index": 2.23, "tauc_gap_ev": 2.247, "bulk_modulus_gpa": 10.262, "shear_modulus_gpa": 4.857, "electronic_dielectric_constant": 5.0, "hse06_gap_between_levels_at_gamma_ev": 2.328, "failures": [], "structure_from_the_learned_potential": {"cubic_cell_side_angstrom": 14.204, "positions_angstrom": {"As": [[4.266, 3.202, 11.217], [12.951, 8.418, 10.665], [8.349, 12.843, 9.067], [13.799, 5.701, 7.136], [11.384, 7.262, 2.366], [2.447, 1.778, 0.099]], "Ge": [[10.691, 13.394, 5.531], [4.193, 1.75, 5.332], [11.15, 2.443, 13.597], [2.128, 7.628, 2.288], [4.771, 9.735, 1.672], [1.393, 8.861, 8.2], [8.072, 1.766, 0.293], [4.312, 3.401, 8.261], [5.145, 1.285, 2.11], [6.472, 10.632, 9.461], [10.763, 2.843, 5.249], [12.879, 11.494, 3.759], [13.834, 11.975, 7.099], [0.808, 12.783, 10.362], [3.148, 10.066, 10.206], [10.661, 7.729, 8.084]], "S": [[2.736, 0.297, 12.559], [9.107, 3.064, 13.0], [1.823, 8.288, 10.343], [9.26, 7.533, 2.739], [4.876, 1.727, 9.579], [1.587, 7.038, 7.005], [13.536, 11.39, 1.596], [0.803, 4.422, 12.449], [11.874, 9.62, 4.361], [11.81, 3.47, 7.161], [9.393, 13.898, 12.194], [10.313, 9.883, 7.692], [2.836, 2.894, 6.667], [3.417, 0.135, 1.314], [1.037, 8.807, 3.799], [6.117, 1.187, 6.266], [3.37, 13.944, 4.889], [10.619, 5.442, 0.925], [12.773, 10.432, 11.903], [6.563, 13.967, 2.868], [0.469, 11.984, 5.052], [9.44, 4.568, 4.787], [9.084, 2.163, 2.242], [4.509, 2.942, 3.481], [6.631, 9.341, 7.663], [11.365, 0.587, 0.602], [10.866, 7.549, 10.276], [0.948, 6.069, 1.288], [3.265, 4.671, 9.729], [12.14, 7.089, 6.507], [5.172, 9.741, 11.039], [6.061, 12.678, 8.732], [8.497, 0.441, 10.518], [3.099, 10.304, 7.993], [12.231, 2.478, 3.661], [8.374, 11.085, 10.508], [8.948, 6.448, 7.475], [13.624, 9.878, 7.902], [12.486, 1.947, 11.915], [11.841, 12.968, 7.404], [12.159, 4.153, 0.527], [6.316, 4.194, 11.363], [13.054, 7.011, 12.474], [11.611, 8.82, 0.674], [11.726, 13.374, 3.596], [2.356, 11.667, 11.498], [12.84, 12.023, 10.633], [1.325, 0.696, 11.093], [5.974, 2.491, 0.396], [6.312, 8.177, 2.037], [3.798, 6.883, 3.555], [13.418, 2.21, 7.075], [5.833, 11.076, 0.321], [6.112, 4.298, 7.251], [8.019, 13.828, 13.703], [8.899, 12.059, 5.33], [0.342, 1.543, 0.836], [7.723, 6.453, 13.419], [4.179, 10.711, 3.578], [2.905, 8.996, 0.67], [5.53, 6.265, 7.105], [9.512, 1.054, 5.793], [4.083, 5.281, 13.983], [0.006, 5.191, 4.986], [13.696, 5.431, 11.235], [1.087, 13.255, 8.21], [8.261, 8.403, 13.115], [13.547, 9.428, 1.034]], "Sb": [[5.542, 6.321, 12.27], [9.575, 9.706, 5.371], [13.337, 0.164, 13.393], [7.883, 9.732, 1.032], [8.622, 4.603, 2.475], [2.024, 6.422, 13.292], [5.715, 13.224, 5.082], [3.214, 8.824, 4.937], [7.032, 7.206, 8.804], [0.149, 2.743, 4.839]]}}, "structure_relaxed_by_dft": {"cubic_cell_side_angstrom": 14.156, "positions_angstrom": {"As": [[4.279, 3.259, 11.267], [13.02, 8.147, 10.569], [7.919, 13.311, 8.862], [13.791, 5.657, 7.106], [11.345, 7.188, 2.224], [2.36, 1.775, 0.198]], "Ge": [[10.738, 13.377, 5.543], [4.17, 1.767, 5.402], [11.11, 2.346, 13.559], [2.101, 7.535, 2.273], [4.71, 9.728, 1.679], [1.426, 8.788, 8.239], [8.01, 1.767, 0.335], [4.352, 3.452, 8.287], [5.116, 1.314, 2.169], [6.437, 10.741, 9.216], [10.726, 2.903, 5.219], [12.878, 11.4, 3.778], [13.804, 11.868, 7.172], [0.882, 12.702, 10.385], [3.263, 10.034, 10.165], [10.691, 7.695, 7.893]], "S": [[2.7, 0.327, 12.603], [9.065, 3.07, 13.004], [1.954, 8.241, 10.366], [9.226, 7.488, 2.646], [4.83, 1.752, 9.629], [1.622, 6.995, 6.988], [13.52, 11.312, 1.599], [0.897, 4.24, 12.405], [11.675, 9.594, 4.147], [11.75, 3.582, 7.138], [9.147, 13.913, 12.073], [10.292, 9.845, 7.556], [2.825, 2.938, 6.736], [3.379, 0.153, 1.4], [0.919, 8.665, 3.764], [6.136, 1.207, 6.272], [3.326, 13.913, 4.975], [10.584, 5.372, 0.792], [12.919, 10.172, 11.845], [6.523, 13.927, 2.898], [0.517, 11.711, 5.14], [9.427, 4.63, 4.705], [9.054, 2.132, 2.272], [4.459, 2.965, 3.54], [6.592, 9.391, 7.447], [11.254, 0.461, 0.573], [10.888, 7.486, 10.093], [0.946, 5.94, 1.281], [3.339, 4.764, 9.757], [12.234, 7.118, 6.358], [5.345, 9.708, 10.882], [5.648, 12.715, 8.617], [8.212, 0.713, 10.54], [3.088, 10.278, 7.952], [12.226, 2.54, 3.651], [8.377, 11.444, 10.057], [8.933, 6.465, 7.315], [13.586, 9.807, 8.097], [12.406, 1.814, 11.845], [11.805, 12.864, 7.452], [12.134, 4.046, 0.553], [6.341, 4.215, 11.373], [12.943, 6.76, 12.407], [11.65, 8.73, 0.525], [11.924, 13.411, 3.689], [2.519, 11.652, 11.481], [12.897, 11.846, 10.704], [1.318, 0.691, 11.105], [5.924, 2.547, 0.457], [6.292, 8.224, 2.15], [3.777, 6.882, 3.594], [13.229, 2.165, 7.144], [5.786, 11.049, 0.312], [6.131, 4.318, 7.193], [7.86, 13.803, 13.654], [8.898, 12.12, 5.237], [0.249, 1.443, 0.879], [7.712, 6.503, 13.474], [3.994, 10.747, 3.527], [2.881, 8.904, 0.647], [5.516, 6.269, 7.076], [9.549, 1.086, 5.824], [4.079, 5.248, 13.965], [0.21, 5.041, 5.018], [13.61, 5.162, 11.244], [1.113, 13.204, 8.222], [8.301, 8.419, 13.126], [13.549, 9.364, 0.991]], "Sb": [[5.546, 6.339, 12.306], [9.434, 9.734, 5.282], [13.267, 0.04, 13.346], [7.859, 9.749, 1.079], [8.589, 4.589, 2.401], [1.998, 6.317, 13.233], [5.673, 13.172, 5.125], [3.097, 8.846, 4.914], [7.07, 7.31, 8.681], [0.144, 2.582, 4.955]]}}, "run_times": ["melt and quench on a learned NEP in LAMMPS, and an anneal on PET-MAD-S 1.6, 6 runs (100 atoms): 687 to 743 s each on 4 vCPUs (Intel Xeon).", "r²SCAN+rVV10 relaxation in VASP, 6 runs (100 atoms): 503 to 1,958 s each on 16 vCPUs (Intel Xeon).", "r²SCAN response to a field in VASP, 4 runs (100 atoms): 974 to 2,862 s each on 16 vCPUs (AMD EPYC, Intel Xeon).", "r²SCAN+rVV10 force constants in VASP, 3 runs (100 atoms): 536 to 934 s each on 16 vCPUs (AMD EPYC, Intel Xeon).", "r²SCAN+rVV10 elastic constants in VASP, 6 runs (100 atoms): 620 to 1,100 s each on 16 vCPUs (AMD EPYC, Intel Xeon).", "HSE06 levels in VASP, 4 runs (100 atoms): 134 to 323 s each on 16 vCPUs (AMD EPYC, Intel Xeon).", "r²SCAN optical spectrum in VASP, 4 runs (100 atoms): 439 to 765 s each on 16 vCPUs (AMD EPYC, Intel Xeon)."]}